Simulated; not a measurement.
{"formula": "Sr2Ir2AlSi", "space_group": "P4mm", "property": "Bader charges", "method": {"name": "r²SCAN, with Bader's analysis of the density", "program": "our DFT code", "known_error": "In our tests on over 100 crystals, our DFT code's and VASP's mean charges of an element differed by 0.01 e in the median, and by about 0.3 e at most, in perchlorates, where our DFT code's match a calculation with all the electrons."}, "notes": ["A Bader charge is not an oxidation state: in a salt it's usually smaller, and in an alloy it also counts how the atoms share the space.", "Our own script averages the atoms' charges, and gives any maximum of the density on a bond between two like atoms of a non-metal or metalloid to those atoms.", "Electrons between the atoms, as in an electride, count as an atom's unless the density has a maximum there.", "The values leave out spin–orbit coupling."], "structure": {"cell": {"a": 4.257, "c": 7.854}, "sites": [["Sr", "1a", 0, 0, 0], ["Sr", "1b", 0.5, 0.5, 0.3707], ["Ir", "2c", 0.5, 0, 0.6946], ["Al", "1a", 0, 0, 0.531], ["Si", "1b", 0.5, 0.5, 0.8352]], "relaxed_in": "r²SCAN", "starting_structure": "a calculated one from the Open Quantum Materials Database"}, "values": {"mean_charges_e": {"Sr": 1.26, "Ir": -1.89, "Al": 0.86, "Si": 0.4}, "mean_basin_volumes_Å3": {"Sr": 23.1, "Ir": 25.8, "Al": 22.0, "Si": 22.6}}, "ground_state": {"method": "r²SCAN", "program": "our DFT code", "energy_above_hull_meV_per_atom": 27, "magnetic_order": "none"}, "run_times": {"this_property": ["Our DFT code, r²SCAN single point with Bader charges (6 atoms, 640 k-points): 33 s on 4 vCPUs (AMD EPYC)."]}}